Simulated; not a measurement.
{"formula": "CsUSe2F", "space_group": "P2_1/m", "property": "altermagnetism and spin splitting", "method": {"name": "r²SCAN+rVV10", "program": "dft", "known_error": "Its classing of a given order agreed with a second analysis for all 137 antiferromagnets in our tests, so it is as sure as the calculated order and structure."}, "notes": ["These values belong to the calculated collinear order, which may well not be the real one, and another order would have others.", "In the calculated order, spins are opposed in half of the U–U pairs at 4.27 Å. The real crystal's pattern can be another.", "The values leave out spin–orbit coupling.", "The remaining notes are on the crystal's structure and ground state.", "A partly filled 5f shell has several states in r²SCAN, and a calculation can end in one that is up to 0.1 eV per atom above the lowest, with another gap and another ranking of the magnetic orders.", "The moments on uranium are the spins alone, without the orbital moment, which opposes the spin and is usually as large or larger. The real moments on uranium, and their order, may be quite different, or they may vanish.", "r²SCAN puts the filled 5f levels of uranium too high and the empty ones too low, so the real gap may be much wider than r²SCAN's.", "With spin–orbit coupling a gap in r²SCAN+rVV10 is usually too narrow, so it needn't be nearer the real one than the gap without.", "r²SCAN+rVV10 can choose the wrong magnetic order, or give one to a crystal that really has none."], "values": {"is_altermagnet": false, "largest_spin_moment_within_a_sphere_μB": 1.61}, "structure": {"cell": {"a": 8.067, "b": 4.273, "c": 9.586, "beta": 105.67}, "sites": [["Cs", "2e", 0.2034, 0.25, 0.3195], ["U", "2e", 0.3188, 0.25, 0.834], ["Se", "2e", 0.6758, 0.25, 0.3553], ["Se", "2e", 0.6851, 0.25, 0.9602], ["F", "2e", 0.0481, 0.25, 0.7754]], "relaxed_in": "r²SCAN+rVV10", "starting_structure": "a calculated one from the Alexandria database"}, "ground_state": {"method": "r²SCAN+rVV10", "program": "dft", "energy_above_hull_meV_per_atom": 0, "magnetic_order": "antiferromagnetic"}, "notes_on_the_results": {"notes": ["It isn't an altermagnet, since an inversion takes one spin's atoms to the other's, which makes the two spins' bands the same at every k-point. None of the orders that were searched is one."]}}